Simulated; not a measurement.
{"series": "Interstitial Ar at the dislocations of Si", "what_changes": "the dislocation", "about": "These values are gathered from the members' own records, and the series may have further members that aren't given here. A pair of members is compared in the methods that have both. The methods disagree on it if two put it in opposite orders, each by more than any stated margin, and it's otherwise too close to tell if one is within that margin. Signs are counted likewise. A percentage is null where the mean size is within the margin. Agreement between methods doesn't show that they're right.", "quantities": [{"quantity": "the binding energy at the best place found, with the Fermi level at mid-gap unless a note says otherwise, in eV (positive for attraction)", "methods_and_checks": ["Plane-wave PAW DFT, on periodic arrays of dislocations 1 to 4 nm apart. r²SCAN relaxed the structures, and the other methods are single points. This kind of calculation missed its small check against measurements. In Si, r²SCAN binds neutral O 44% and neutral B 90% more strongly than measured, and neutral Au 53% more weakly, though measurements average over sites. A weaker check of sites, mostly against images of nitride alloys, passed with 9 of 10: in eight cases in GaN, AlN and diamond (four from one experiment) r²SCAN puts the solute on the observed side of the core, as its size alone would, and in GaN it picks the dislocation that gathers more Al, but not the one that gathers more Mg. Binding energies in other hosts, and the charge levels, are unchecked."], "members": [{"member": "30° Shockley partial", "r²SCAN": 4.19, "HSE06": 4.03, "dielectric-dependent r²SCAN hybrid": 4.22}, {"member": "90° Shockley partial (double period)", "r²SCAN": 3.09, "HSE06": 2.99, "dielectric-dependent r²SCAN hybrid": 3.12}, {"member": "90° Shockley partial (single period)", "note": "Its record lists doubts.", "r²SCAN": 3.04, "HSE06": 2.94, "dielectric-dependent r²SCAN hybrid": 3.07}, {"member": "Frank partial of interstitial type", "r²SCAN": 3.21, "HSE06": 2.92, "dielectric-dependent r²SCAN hybrid": 3.14}, {"member": "Frank partial of vacancy type", "note": "Its charge is +1 at the core and 0 in the perfect crystal.", "r²SCAN": 2.75, "HSE06": 2.54, "dielectric-dependent r²SCAN hybrid": 2.76}, {"member": "perfect 60° dislocation (glide set)", "note": "In r²SCAN the clean cell would itself take up charge at that Fermi level, so the neutral line isn't the true reference there.", "r²SCAN": 4.91, "HSE06": 4.7, "dielectric-dependent r²SCAN hybrid": 4.94}, {"member": "Lomer edge dislocation", "note": "Its record lists doubts.", "r²SCAN": 3.9, "HSE06": 3.77, "dielectric-dependent r²SCAN hybrid": 3.93}, {"member": "perfect screw dislocation (glide set)", "note": "Its record lists other doubts."}]}]}